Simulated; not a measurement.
{"formula": "Ni4Cu3Ge", "space_group": "Pmma", "property": "Bader charges", "method": {"name": "r²SCAN, with Bader's analysis of the density", "program": "our DFT code", "known_error": "In our tests on over 100 crystals, our DFT code's and VASP's mean charges of an element differed by 0.01 e in the median, and by about 0.3 e at most, in perchlorates, where our DFT code's match a calculation with all the electrons."}, "notes": ["A Bader charge is not an oxidation state: in a salt it's usually smaller, and in an alloy it also counts how the atoms share the space.", "Our own script averages the atoms' charges, and gives any maximum of the density on a bond between two like atoms of a non-metal or metalloid to those atoms.", "Electrons between the atoms, as in an electride, count as an atom's unless the density has a maximum there."], "values": {"mean_charges_e": {"Ni": -0.07, "Cu": 0.04, "Ge": 0.15}, "mean_basin_volumes_Å3": {"Ni": 11.0, "Cu": 10.7, "Ge": 12.7}}, "structure": {"cell": {"a": 8.145, "b": 5.23, "c": 4.169}, "sites": [["Ni", "4g", 0, 0.2512, 0], ["Ni", "4k", 0.25, 0.252, 0.391], ["Cu", "2c", 0, 0, 0.5], ["Cu", "2e", 0.25, 0, 0.8938], ["Cu", "2f", 0.25, 0.5, 0.8981], ["Ge", "2d", 0, 0.5, 0.5]], "relaxed_in": "r²SCAN", "starting_structure": "a calculated one from the Alexandria database"}, "ground_state": {"method": "r²SCAN", "program": "our DFT code", "energy_above_hull_meV_per_atom": 54, "magnetic_order": "none"}, "run_times": {"this_property": ["Our DFT code, r²SCAN single point with Bader charges (16 atoms, 500 k-points): 24 s on 16 vCPUs (Intel Xeon)."]}}